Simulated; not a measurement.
{"formula": "MnTi(PO4)2", "space_group": "R3", "property": "magnetic ground state among collinear orders", "method": {"name": "r²SCAN+U (U = 1.7 eV on Mn and 1.4 eV on Ti)", "program": "dft", "known_error": "On oxides and halides with a U in our tests, it told rightly whether a magnet has a net moment or is an antiferromagnet in 158 of 184, missed measured ordered moments by 0.3 μB on average, and gave an order to 10 of 11 that really have none. Its competing phases and elements may have used one too. Put on one zero, their energies agreed within 0.13 meV per atom in nine of ten, but about one magnetic run in fifty ended in another state."}, "notes": ["The moments are spins alone, and a site's is that within a sphere whose radius is about 0.4 of its atom's shortest bond.", "A label such as Mn1 counts that element's sites, in the structure's order.", "In our tests on oxides of divalent Mn or Ni, the gap in r²SCAN with a U was mostly too narrow, by up to 1.8 eV."], "caution": "Some of these results are doubtful; see the notes after them.", "values": {"magnetic_order": "ferrimagnetic", "kind_of_order_is_decided_in_this_method": false, "net_moment_μB_per_formula_unit": 1.67, "magnetisation_T": 0.13, "site_moments_μB": {"Mn1": 4.3, "Mn2": -4.14, "Mn3": 4.36}, "list_of_orders": [{"order": "the ground state's order (spins opposed in all of the Mn1–Mn2 pairs at 2.98 Å, all of the Mn2–Mn3 pairs at 5.00 Å and none of the Mn1–Mn3 pairs at 6.10 Å)", "energy_meV_per_magnetic_atom": -5.9}, {"order": "spins opposed in all of the Mn1–Mn2 pairs at 2.98 Å, none of the Mn2–Mn3 pairs at 5.00 Å and all of the Mn1–Mn3 pairs at 6.10 Å", "energy_meV_per_magnetic_atom": -5.8}, {"order": "spins opposed in all of the Mn1–Mn2 pairs at 2.98 Å, 1/3 of the Mn2–Mn3 pairs at 5.00 Å and 1/3 of the Mn1–Mn3 pairs at 6.10 Å", "energy_meV_per_magnetic_atom": -5.6}, {"order": "parallel spins", "energy_meV_per_magnetic_atom": 0}]}, "structure": {"cell": {"a": 8.612, "c": 20.984}, "sites": [["Mn", "3a", 0, 0, 0], ["Mn", "3a", 0, 0, 0.142], ["Mn", "3a", 0, 0, 0.498], ["Ti", "3a", 0, 0, 0.349], ["Ti", "3a", 0, 0, 0.6437], ["Ti", "3a", 0, 0, 0.8526], ["P", "9b", 0.0351, 0.3673, 0.9118], ["P", "9b", 0.0454, 0.6735, 0.413], ["O", "9b", 0.0124, 0.2201, 0.1837], ["O", "9b", 0.0262, 0.1838, 0.919], ["O", "9b", 0.0192, 0.8382, 0.4186], ["O", "9b", 0.1458, 0.4789, 0.9704], ["O", "9b", 0.1456, 0.6717, 0.4739], ["O", "9b", 0.1691, 0.7027, 0.3562], ["O", "9b", 0.1638, 0.7, 0.7352], ["O", "9b", 0.1571, 0.4946, 0.2472]], "relaxed_in": "r²SCAN+U (U = 1.7 eV on Mn and 1.4 eV on Ti)", "starting_structure": "a calculated one from the Materials Project"}, "ground_state": {"method": "r²SCAN+U", "program": "dft", "energy_above_hull_meV_per_atom": 14}, "notes_on_the_results": {"notes": ["By their coarse meshes of k-points, the list's energies can be several meV off.", "The magnetic order is undecided, since the lowest states are too close to rank with confidence. One of them has opposed spins and no net moment, and the values are for another. Spins are opposed in all of the Mn1–Mn2 pairs at 2.98 Å.", "This is the lowest state found from 16 collinear starts. The list's distances and energies, per Mn, are from rougher runs with fewer k-points, on the structure relaxed from parallel spins. With the full k-points, and relaxed only where that promised a gain, this state lies 5.8 meV per Mn below parallel spins. Relaxing this order promised next to no gain, so its structure is the one to which the parallel start relaxed. The list leaves out further states, from −5.6 up."]}}